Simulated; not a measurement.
{"formula": "Li2ThBr6", "space_group": "P-31m", "property": "one free layer's structure and bands, and the energy to peel it off the crystal", "method": {"name": "r²SCAN+rVV10, with HSE06 for the gap that is marked so", "program": "dft", "known_error": "In our tests its exfoliation energies lay within the wide scatter of measurements for three crystals and 35% under the one measurement for a fourth, the gaps of 11 monolayers were on average a fifth narrower than tunnelling spectra give on a substrate (which itself narrows them), and the ionisation energies of three dichalcogenides were within 0.15 eV of the usual values on a substrate, so that with the narrow gaps their affinities came out 0.4 to 0.6 eV too large, while wide-gap BN's ionisation energy was 1.5 eV too small. Those tests were all without HSE06."}, "notes": ["The layer's other figures leave out spin–orbit coupling.", "The shortest contact between the crystal's layers is Br–Br.", "The layer was relaxed with about 14 Å of vacuum between its images, keeping its symmetry, and wasn't tested for distortions or unstable vibrations. Its cell is converged to about 0.3% by its stress, with any steps made between relaxations in fixed cells.", "The space group and the ground state are the bulk crystal's, as are the sizes of the errors in the later notes, though their warnings about the method hold for the layer too.", "The remaining notes are on the crystal's structure and ground state.", "The gap of a halide in r²SCAN+rVV10 is typically 25 to 35% too narrow, by our tests.", "With spin–orbit coupling a gap in r²SCAN+rVV10 is usually too narrow, so it needn't be nearer the real one than the gap without."], "caution": "Some of these results are doubtful; see the notes after them.", "structure": {"free_layer": {"layer_group_in_its_standard_setting": "p-31m", "cell": {"a": 6.932, "b": 6.932, "gamma": 120.0}, "columns": ["element", "x", "y", "height_Å"], "atoms": [["Li", 0.3333, 0.6667, 0.0], ["Li", 0.6667, 0.3333, 0.0], ["Th", 0.0, 0.0, 0.0], ["Br", 0.0, 0.3428, -1.561], ["Br", 0.3428, 0.0, -1.561], ["Br", 0.6572, 0.6572, -1.561], ["Br", 0.0, 0.6572, 1.561], ["Br", 0.3428, 0.3428, 1.561], ["Br", 0.6572, 0.0, 1.561]], "relaxed_in": "r²SCAN+rVV10"}, "bulk_crystal": {"cell": {"a": 6.921, "c": 6.333}, "sites": [["Li", "2c", "1/3", "2/3", 0], ["Th", "1a", 0, 0, 0], ["Br", "6k", 0.3433, 0, 0.2465]], "relaxed_in": "r²SCAN+rVV10", "starting_structure": "a guess, made by putting other elements into another crystal's structure, and relaxing or resizing it with learned potentials"}}, "values": {"exfoliation_energy_meV_per_Å2": 11.0, "exfoliation_energy_meV_per_atom": 51, "layer_band_gap_eV": 4.56, "layer_gap_is_direct": null, "layer_least_direct_gap_eV": 4.56, "layer_least_direct_gap_at": "K", "layer_band_gap_hse06_eV": 5.56, "layer_band_gap_with_spin_orbit_eV": 4.41, "layer_ionisation_energy_eV": 7.87, "layer_electron_affinity_eV": 3.31, "layer_magnetic_order": "none", "layer_thickness_between_outermost_nuclei_Å": 3.12, "layer_strain_when_freed_percent": 0.2, "layer_spacing_in_the_crystal_Å": 6.33, "shortest_contact_between_layers_Å": 3.87}, "ground_state": {"method": "r²SCAN+rVV10", "program": "dft", "energy_above_hull_meV_per_atom": 22, "magnetic_order": "none"}, "notes_on_the_results": {"notes": ["The layer's gap comes out indirect, with its valence top at K and its conduction bottom at M, but by under 0.1 eV, too little for the method to settle.", "In HSE06, by the DFT code, at the same positions and without spin–orbit coupling, the layer's gap is 5.56 eV, direct or nearly so. The crystal's gap in HSE06 is 5.39 eV.", "In the DFT code's r²SCAN+rVV10, the layer's gap is 4.41 eV with spin–orbit coupling and 4.56 eV without."]}, "run_times": {"this_property": ["r²SCAN+rVV10 single point, 8 runs (9 atoms): from 6 s to 16 s (both of those: 80 k-points) on 4 vCPUs, summing to 90 s.", "r²SCAN+rVV10 relaxation in a fixed cell, 3 runs (9 atoms, 16 k-points, cell with vacuum): from 13 s (4 steps) to 21 s (3 steps) on 4 vCPUs, summing to 50 s.", "r²SCAN+rVV10 single point with band energies, 4 runs (9 atoms, cell with vacuum): from 7 s (16 k-points, bands at 29 k-points) to 11 s (16 k-points, bands at 34 k-points) on 16 vCPUs (AMD EPYC), summing to 36 s.", "HSE06 single point with band energies, 2 runs (9 atoms): 10 s (3×3×3 k-mesh, bands at 3 k-points) and 11 s (12 k-points, bands at 4 k-points, cell with vacuum) on 16 vCPUs (AMD EPYC).", "r²SCAN+rVV10+SOC single point with band energies, 2 runs (9 atoms, 12 k-points, cell with vacuum): 8 s (bands at 8 k-points) and 15 s (with a search for the band edges over many further k-points) on 16 vCPUs (AMD EPYC).", "Together these used 31 vCPU-minutes."]}}